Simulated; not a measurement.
{"formula": "Ag2FeSnS4", "space_group": "I-42m", "property": "barrier to an ion's migration", "of": {"ion": "Ag", "charge": 1, "mechanism": "vacancy", "path": "the easiest"}, "method": {"name": "HSE06 in a supercell, on paths from nudged elastic bands in the learned potential PET-OMat", "program": "The DFT code, with UPET 0.3.1 and ASE 3.30 for the paths", "known_error": "In our tests on 21 barriers of charged defects in insulators, nearly all of them vacancies, HSE06 missed the measured one by 0.16 eV on average and was too low in 17, where r²SCAN missed by 0.13 eV; none of those tests was on a magnet."}, "notes": ["The barrier is the least energy, above the lowest form of one isolated vacancy, at which the hops that were found join into an endless path. The energy to make the vacancy, its binding to other defects, and zero-point motion are left out.", "The supercell has 64 atoms and repeats every 11.1 Å, with the crystal's lattice held. The vacancy is made by removing Ag⁺, against a uniform background charge, so no polaron goes with it. The lattice is r²SCAN's, and HSE06's own could give another barrier. The potential has no notion of charge, so its own energies may be those of another charge.", "The potential's own figures and the size corrections come from structures that the learned potential PET-OMat relaxed and DFT didn't. The potential was trained on PBE, and has no notion of charge.", "Each energy has its own size correction, for the strain between the defect and its periodic copies, which the potential finds in a cell of 320 atoms.", "HSE06 samples the supercell's whole zone with a mesh of 9 k-points.", "PET-OMat takes no spins as input, and learned mostly from parallel ones.", "The search follows a limited number of forms and hops, and can miss a lower path.", "Fixed settings of the search for hops, unless a run says otherwise: BFGS relaxes the defect's forms to 0.015 eV/Å or for 150 steps, whichever comes first. Each hop is first relaxed halfway along, in up to 5 of the roomiest ways past the atoms in between. Only hops that may bear on a barrier, and a few more, get a band, by one of those ways. Another way gets one only if its middle lies below that band's top, so a lower way can be missed. A band starts with 5 to 9 images between its ends, and has springs of 1 eV/Å² and the improved tangent. FIRE moves it to 0.3 eV/Å or for 25 steps, and then, with its top image climbing and looser limits for the others, to 0.04 eV/Å or for 80 steps. A band that passes a resting place is split there. A top image that hasn't settled is then moved on its own, by BFGS. A hop is given up if its ends relax to other places, if over 0.12 eV/Å is left on its top image, or if an atom jumps over 2.2 Å between images. In a larger cell BFGS relaxes each form and saddle to 0.01 eV/Å or for 110 steps, with a saddle kept from moving along its unstable mode, or along its band if none is found. It counts as lost there if its fastest atom's distance to one of its 4 nearest neighbours changes by over 0.3 Å. Any band still running 120 minutes into the search is stopped, and so is any relaxation at 180 minutes.", "Fixed settings of the denser bands in PET-OMat: up to 12 hops that still have no saddle, and may decide the easiest path or the barrier that was asked for, get such bands from two starts, and keep the lower. Those have 7 to 35 images between their ends, whatever number the run has set, and springs of 5 eV/Å². FIRE moves them whole for up to 250 steps, and only then do their top images climb, by BFGS. They are given up 220 minutes into the search, and in this potential the search's other two limits on time are 180 minutes longer than usual.", "Fixed settings of DFT's correction of a hop: it takes up to 10 quasi-Newton steps, which start from the potential's force constants and move no atom over 0.2 Å. They end once the next is predicted to change the energy by under 0.02 eV, or 0.06 after the last that is allowed, and that change is added. A saddle whose first forces reach 0.15 eV/Å (rms) is also tested by a step off it, if any step is left. HSE06 takes its own such steps after the semilocal functional's, from that one's geometry and force constants wherever it has settled the cell.", "The values leave out spin–orbit coupling.", "The remaining notes are on the crystal's structure and ground state.", "r²SCAN can choose the wrong magnetic order, or give one to a crystal that really has none."], "caution": "Some of these results are doubtful; see the notes after them.", "values": {"barrier_eV": 0.51, "path_crosses_the_crystal": "in the ab plane", "hops_calculated_in_DFT": [{"between": "two Ag sites", "length_Å": 3.92, "direction": "along ⟨110⟩", "saddle_above_the_lowest_form_eV": 0.51}], "neighbours_of_the_moving_ion": {"at_the_limiting_saddle": "5 S at 2.45 to 2.85 Å and 1 Fe at 3.02 Å", "nearest_other_atom_there": "Sn at 3.20 Å", "nearest_S_there_had_they_not_moved": "2.30 to 3.05 Å", "nearest_S_when_it_is_on_its_lattice_site": "4 at 2.54 Å"}, "size_correction_in_the_barrier_eV": -0.02, "by_the_learned_potential_alone": {"barrier_eV": 0.43, "energies_along_the_limiting_hop_without_size_correction_eV": [0.0, 0.11, 0.28, 0.42, 0.45, 0.42, 0.28, 0.11, 0.0], "limiting_hop_bows_by_Å": 0.8}}, "structure": {"cell": {"a": 5.542, "c": 11.906}, "sites": [["Ag", "4d", 0, 0.5, 0.25], ["Fe", "2a", 0, 0, 0], ["Sn", "2b", 0, 0, 0.5], ["S", "8i", 0.2407, 0.2407, 0.1139]], "relaxed_in": "r²SCAN", "starting_structure": "a calculated one from the Materials Project"}, "ground_state": {"method": "r²SCAN", "program": "dft", "energy_above_hull_meV_per_atom": 26, "magnetic_order": "antiferromagnetic"}, "notes_on_the_results": {"notes": ["For comparison, r²SCAN by the DFT code puts the limiting saddle 0.45 eV above the same form of the vacancy, with the same correction for the cell's size, where HSE06 has 0.51. r²SCAN's forces were already small for the vacancy, which it left as the potential had relaxed it.", "The supercell's net moment is 0.0 μB with the vacancy at rest, and 0.0 at the saddle. Each was started from one pattern of spins, and other states of the spins or orbitals, which weren't searched, could shift the barrier.", "On the vacancy as the potential had relaxed it, HSE06 found forces of 0.31 eV/Å (rms), and took 2 steps, which moved atoms by up to 0.06 Å. On the saddle as r²SCAN had relaxed it, HSE06 found forces of 0.36 eV/Å (rms), and took 2 steps, which moved atoms by up to 0.07 Å.", "Of 3 candidate hops, the potential has a finished band for each. With no correction for the cell's size, it has the limiting hop's top at 0.45 eV. The lowest hops that this calculation left to the potential are one of 5.54 Å along a, with its top at 1.01 eV; one of 5.95 Å along c, at 1.20 eV.", "HSE06's barrier was sought only for the easiest path. In the semilocal functional, the easiest path takes 0.45 eV, and joining hops into one network in all three directions takes 1.40 eV, by a calculation that rests partly on structures which only the potential relaxed. The search tries no hop longer than 6.3 Å, and the 1.40 eV hop is nearly that long, so it may have missed a lower path.", "In the supercell the potential has 0.45 eV for the saddle that limits its own easiest path, and on the same structures, with no atom moved, a second potential, MACE-MPA-0, has 0.44 eV.", "The remaining notes are on the crystal's structure and ground state.", "Without a U, the gap in r²SCAN of a compound with moments on an open d shell can be several times too narrow."]}, "run_times": {"this_property": ["PBEsol+U single point, 2 runs (16 atoms, 15 k-points, spin-polarised): 15 s each on 4 vCPUs (Intel Xeon).", "PBEsol+U search for the lowest filling of the orbitals (16 atoms, 15 k-points, spin-polarised, light settings): 20 s on 4 vCPUs (Intel Xeon).", "HSE06 single point, 2 runs (16 atoms, 9 k-points, spin-polarised): 30 to 34 s each on 16 vCPUs.", "HSE06 single point, 7 runs (63 atoms, 9 k-points, spin-polarised, charged cell): 9.7 to 13 min each on 32 vCPUs (Intel Xeon), summing to 84 min.", "r²SCAN single point (16 atoms, 9 k-points, spin-polarised): 15 s on 4 vCPUs (Intel Xeon).", "r²SCAN single point, 3 runs (63 atoms, 9 k-points, spin-polarised, charged cell): 93 s to 1.8 min each on 16 vCPUs (Intel Xeon), summing to 5.1 min.", "The learned potential PET-OMat, relaxations and nudged elastic bands for a vacancy's hops, then single points of the smaller cell in MACE-MPA-0 (63 atoms, at least 3 paths, minima and saddles relaxed again with 319 atoms): 1.7 min on 16 vCPUs (AMD EPYC).", "The learned potential PET-OMat, finite-difference Hessian to precondition DFT's steps, 2 runs (63 atoms): 38 to 51 s each on 4 vCPUs (AMD EPYC).", "Together these used 47 vCPU-hours."]}}